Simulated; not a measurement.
{"subject": "2H-MoTe₂ with Br on 1.56% of the Te sites (4.1×10²⁰ cm⁻³)", "series": ["Dopants on 1.56% of the Te sites of 2H-MoTe₂ (4.1×10²⁰ cm⁻³)", "Br on Te in 2H-MoTe₂"], "host": {"name": "2H-MoTe₂", "space_group": "P6_3/mmc", "conventional_vectors_ang": {"a": [3.542, 0.0, 0.0], "b": [-1.771, 3.068, 0.0], "c": [0.0, 0.0, 14.181]}, "about": "Its lattice was relaxed beforehand in our DFT code, with r²SCAN+rVV10. It's the bulk layered crystal, and not a monolayer. Where the cell has several layers, only one holds a dopant.", "conduction_edge_at": "0.58 of the way from Γ to K", "valence_edge_at": "Γ"}, "cell": {"about": "One neutral dopant in a periodic cell with the undoped lattice, so the dopants form an ordered array, all of them substitutional, with no pairs, clusters or compensating defects. It doesn't show whether so much can be dissolved, or how much of it would be active in a real sample. In particular, one neutral dopant can't form a negative DX centre by taking another's electron.", "formula": "Mo32Te63Br", "nearest_dopants_apart_ang": 14.2, "vectors_ang": [[7.084, -12.271, 0.0], [-7.084, -12.271, 0.0], [0.0, 0.0, -14.181]]}, "structure": {"method": "r²SCAN+rVV10 in VASP 6.6.1 (our patched build), on a k-mesh of 3×3×3, through Γ, with our own optimiser. PBEsol first relaxed 6 starts with no symmetry in a cell of 72 atoms: the dopant on its site, with its neighbours moved out or in, with a bond broken in either of two ways, and shaken. r²SCAN+rVV10 then relaxed the lowest few there, each with the symmetry that it nearly had, and the best once more with no symmetry and a bond stretched. The lowest, and up to three others that might be lower at this concentration, were then relaxed in this cell. A form with less symmetry is taken only if it's lower by about 0.03 eV. In r²SCAN+rVV10, a dopant whose valence differs from the replaced atom's began with a moment, and unless one is given lost it, or was lower without it. A hybrid's own relaxation, which wasn't run, might trap a carrier that this leaves free.", "site": "Te site, beside 3 Mo", "point_group": "3m", "keeps_the_site's_symmetry": true, "dopant's_move_ang": 0.14, "bonds_ang": ["Mo 2.622", "Mo 2.622", "Mo 2.622"], "the_replaced_atom's_bonds_ang": ["Mo 2.722", "Mo 2.722", "Mo 2.722"], "atoms_near_the_dopant_ang": ["Br 0.000 0.000 0.000", "Mo 0.000 2.028 1.662", "Mo -1.756 -1.014 1.662", "Mo 1.756 -1.014 1.662", "Te 0.000 0.000 3.488", "Te -1.770 -3.059 -0.139", "Te 1.764 3.063 -0.139", "Te 1.770 -3.059 -0.139", "Te 3.535 -0.004 -0.139", "Te -1.764 3.063 -0.139", "Te -3.535 -0.004 -0.139", "Te 0.000 2.038 -3.627", "Te -1.765 -1.019 -3.627", "Te 1.765 -1.019 -3.627"], "other_forms": [{"energy_over_it_eV": -0.03, "site": "Te site, beside 3 Mo", "point_group": "m", "keeps_the_site's_symmetry": false, "dopant's_move_ang": 0.16, "bonds_ang": ["Mo 2.627", "Mo 2.672", "Mo 2.672"], "moment_bohr_magnetons": 0.99}], "notes": ["Another site or form lies close, and the other methods might prefer it."]}, "lattice_strain": {"no_result": "It's left out, as this cell's k-mesh is too coarse. "}, "bands": {"method": "Each method is a self-consistent run in VASP 6.6.1 (our patched build) on the structure above, with a Gaussian smearing of 0.08 eV and no spin–orbit coupling. Our own script unfolds its orbitals by projecting them on the host's Bloch states. A doped cell's band edge is where most of the weight of the host's edge state has gone, so the dopant's own states may lie in the gap beyond it. Where the dopant splits degenerate states, an edge or valley is the mean of those that fold onto one k-point of the cell. Changes are from the same cell with no dopant, and an edge's own shift is against the mean potential at the cores of the host's atoms beyond the dopant's neighbours. A share on an atom is that of the weight within all the atoms' spheres. Carriers count as free where over half of their orbital (or 35%, if that gives a whole number of them) lies on the host's few states nearest the edge, or nearly all on its nearest dozen, and the edge itself holds some. Two filled orbitals that share one such state evenly count as one. The plane waves reach 330 eV, with the PAW files Br_GW, Mo_sv and Te_GW. The undoped host's Fermi surface for that many carriers comes from fine k-meshes of its primitive cell, in the same method, at 0 K, and gives the rigid bands' values. The unfolded band's shift and slope at 2 pairs of k-points then give the values with the dopant, and those with the same carriers in a uniform background in its place. Those points lie away from the array's Bragg planes, on HSE06's surface for the nearest of 0.5, 1, 2 or 3 carriers in the cell. An ordered array also slows an orbital just by mixing in the host's states that it folds nearby, as a random alloy wouldn't. So the slope is divided by that which the same mixture of up to 14 of the nearest would have in the rigid bands. The Fermi level and the edges keep the array's repulsion between those states, except among nearly level ones, whose mean is taken. The optical mass is ne²/ε₀ωp², with ωp unscreened, so a measured plasma edge lies lower by about √ε∞. It has no enhancement by phonons. None of these functionals has the carriers' dynamical screening, which narrows a real doped crystal's gap, and only the hybrid has part of their exchange. The absorption edge is the lowest vertical transition that the carriers don't block, whether or not it's allowed, with no excitons or band tails. The band that holds no carriers is taken to shift as its edge does. The array folds host states near the conduction edge onto each other, and the dopant's self-consistent potential mixes them. The scattering potential is the root-mean-square matrix element between those that first become nearly level, about 0.05 eV from the edge and 0.89 Å⁻¹ apart, times the cell's volume. Where a second band is nearly level at the same wavevector, the mean includes the element with it too, which may be zero by symmetry. In the Born approximation the rate of scattering between them goes as its square. It isn't a mobility, and says nothing of scattering between other states. It's left out where the dopant mixes them strongly with further levels.", "known_error": "The masses missed our check against measured plasma energies: for 10 pairs of host and dopant, HSE06's median error was 32%, and the meta-GGAs' 19 to 34%. In HSE06, Mo in In₂O₃ got no mass, and counts as a miss. P in Ge was within 1%, Sn in In₂O₃ about 10% too light, C in GaAs 45% too heavy, and Nb in SrTiO₃ 65% too light. Two labs' masses for Al in ZnO themselves differ by a factor of 1.8. The rise of the absorption edge, or of the Fermi level over the valence edge, missed our check: for 10 donors in oxides and GaN, HSE06's was always above the measured one, by a median of 0.24 eV, or 82%, and the meta-GGAs' by 0.23 to 0.29 eV. It had the right order in 39 of the 41 pairs of one lab's samples that differ by over 0.05 eV. The gap's narrowing by carriers missed our check: for Si in β-Ga₂O₃ and Zn in GaAs, HSE06 gave only about 12% of that inferred from measurements, and the meta-GGAs about 5%. In our tests on F in ZnO and Al in Si, a cutoff of 620 eV with finer grids moved the meta-GGAs' change of gap, Fermi level and mass by at most 1%. For Al in 54 atoms of Si, a finer k-mesh moved HSE06's by 3%, 1% and under 1%. The array's shape matters. For 147 dopants in two shapes of cell, scaled to one concentration, r²SCAN's change of gap differed by a median of 0.012 eV (28% of it), and for one in ten by over 0.04 eV, or more than its own size. Between two shapes of cell, for 120 donors and acceptors in r²SCAN, the dopant's effect on the Fermi level differed by a median of 0.006 eV (2% of its depth), and for one in ten by over 0.04 eV (9%). Its effect on the mass differed by under 4% of the mass for nine in ten. ", "r²SCAN, a meta-GGA": {"k_mesh": "3×3×3, through Γ", "spin": "It was started with a moment, and lost it.", "outcome": "Each dopant gives 1 free electron to the host's conduction band, or 4.1×10²⁰ cm⁻³.", "undoped_gap_eV": 0.878, "gap_change_eV": -0.019, "conduction_edge": {"shift_eV": -0.033, "weight_kept_percent": 94, "on_the_dopant_percent": 1.0}, "valence_edge": {"shift_eV": -0.015, "weight_kept_percent": 99, "on_the_dopant_percent": 0.1}, "next_valleys": [{"band": "conduction", "at": "K", "from_the_edge_when_undoped_eV": 0.139, "change_eV": 0.012}, {"band": "valence", "at": "K", "from_the_edge_when_undoped_eV": 0.071, "change_eV": -0.002}], "free_electrons": {"undoped_in_a_uniform_background": {"gap_change_eV": -0.001, "fermi_level_above_the_conduction_edge_eV": 0.106, "optical_mass_in_electron_masses": 0.581, "unscreened_plasma_energy_eV": 0.981}, "undoped_with_rigid_bands": {"fermi_level_above_the_conduction_edge_eV": 0.106, "optical_mass_in_electron_masses": 0.583, "optical_mass_by_axis": {"across c": 0.596, "along c": 0.56}, "unscreened_plasma_energy_eV": 0.979, "states_at_the_fermi_level_per_eV_cm3": 6.2e+21}, "rigid_bands'_change_with_spin_orbit_coupling": {"fermi_level's_depth_eV": -0.002, "optical_mass_percent": 2}}, "band_at_the_fermi_surface": {"slope_over_the_undoped_band's": 0.94, "at_each_pair_of_k_points": [0.94, 0.94], "with_only_the_seven_nearest_put_down_to_the_array": 0.94, "with_the_array's_own_slowing": 0.93, "weight_kept_percent": 89, "on_the_dopant_percent": 1.2, "mostly_in_its_shell": "p", "on_the_replaced_atom_when_undoped_percent": 0.4}, "scattering_potential_for_electrons_eV_ang3": 43.0, "notes": ["It's given no Fermi level with the dopant, since in such layered cells the sampled k-points often disagree with the cell's own k-mesh. Its mass rests on the same points, and so is uncertain.", "It may also have a state with a moment, as another method does. Their energies weren't compared."]}, "TASK, a meta-GGA made for band gaps": {"k_mesh": "3×3×3, through Γ", "spin": "It was started with a moment, and the array's moments are all parallel. An edge's level is the two spins' mean.", "outcome": "Each dopant gives 1 free electron to the host's conduction band, or 4.1×10²⁰ cm⁻³.", "moment_bohr_magnetons": {"cell": 0.73, "in_the_dopant's_sphere": 0.01, "in_its_neighbours'": 0.82}, "undoped_gap_eV": 1.085, "conduction_edge": {"note": "It isn't well defined, since the dopant spreads its weight over levels that lie well apart.", "split_in_the_majority_spin_between": [{"shift_eV": -0.096, "weight_percent": 35}, {"shift_eV": -0.032, "weight_percent": 50}, {"shift_eV": 0.112, "weight_percent": 9}]}, "valence_edge": {"shift_eV": -0.013, "weight_kept_percent": 99, "on_the_dopant_percent": 0.1, "minority_spin_over_majority_eV": 0.027}, "next_valleys": [{"band": "conduction", "at": "K", "from_the_edge_when_undoped_eV": 0.027, "change_eV": null}, {"band": "valence", "at": "K", "from_the_edge_when_undoped_eV": 0.038, "change_eV": 0.0}], "free_electrons": {"undoped_in_a_uniform_background": {"gap_change_eV": -0.005, "fermi_level_above_the_conduction_edge_eV": 0.062, "absorption_edge's_rise_eV": 0.049, "optical_mass_in_electron_masses": 0.704, "unscreened_plasma_energy_eV": 0.891}, "undoped_with_rigid_bands": {"fermi_level_above_the_conduction_edge_eV": 0.061, "absorption_edge's_rise_eV": 0.053, "optical_mass_in_electron_masses": 0.71, "optical_mass_by_axis": {"across c": 0.589, "along c": 1.2}, "unscreened_plasma_energy_eV": 0.888, "states_at_the_fermi_level_per_eV_cm3": 1.2e+22}}, "notes": ["We couldn't follow the unfolded band at the sampled k-points, where the dopant mixes strongly with it or another band crosses it, so it's given no Fermi level or mass."]}, "LAK, a meta-GGA made for gaps and bonding": {"k_mesh": "3×3×3, through Γ", "spin": "It was started with a moment, and the array's moments are all parallel. An edge's level is the two spins' mean.", "outcome": "Each dopant gives 1 free electron to the host's conduction band, or 4.1×10²⁰ cm⁻³.", "undoped_gap_eV": 0.942, "gap_change_eV": -0.019, "conduction_edge": {"shift_eV": -0.036, "weight_kept_percent": 88, "on_the_dopant_percent": 1.0, "minority_spin_over_majority_eV": 0.023}, "valence_edge": {"shift_eV": -0.016, "weight_kept_percent": 99, "on_the_dopant_percent": 0.1, "minority_spin_over_majority_eV": 0.013}, "next_valleys": [{"band": "conduction", "at": "K", "from_the_edge_when_undoped_eV": 0.171, "change_eV": 0.004}, {"band": "valence", "at": "K", "from_the_edge_when_undoped_eV": 0.025, "change_eV": -0.002}], "free_electrons": {"undoped_in_a_uniform_background": {"gap_change_eV": 0.001, "fermi_level_above_the_conduction_edge_eV": 0.106, "optical_mass_in_electron_masses": 0.576, "unscreened_plasma_energy_eV": 0.985}, "undoped_with_rigid_bands": {"fermi_level_above_the_conduction_edge_eV": 0.105, "optical_mass_in_electron_masses": 0.579, "optical_mass_by_axis": {"across c": 0.585, "along c": 0.567}, "unscreened_plasma_energy_eV": 0.983, "states_at_the_fermi_level_per_eV_cm3": 6.2e+21}}, "band_at_the_fermi_surface": {"slope_over_the_undoped_band's": 0.94, "at_each_pair_of_k_points": [0.94, 0.94], "with_only_the_seven_nearest_put_down_to_the_array": 0.94, "with_the_array's_own_slowing": 0.92, "weight_kept_percent": 86, "on_the_dopant_percent": 1.2, "mostly_in_its_shell": "p", "on_the_replaced_atom_when_undoped_percent": 0.4}, "scattering_potential_for_electrons_eV_ang3": 42.0, "notes": ["It's given no Fermi level with the dopant, since in such layered cells the sampled k-points often disagree with the cell's own k-mesh. Its mass rests on the same points, and so is uncertain."]}, "no_result": {"HSE06": "It wasn't run in this cell."}}, "run_times": ["PBEsol relaxation of a doped cell in VASP, 8 runs (72 atoms): 746 to 2,302 s each on 8 vCPUs (AMD EPYC, Intel Xeon).", "r²SCAN+rVV10 relaxation of a doped cell in VASP, 7 runs (72 to 96 atoms): 2,056 to 15,728 s each on 32 vCPUs (AMD EPYC).", "r²SCAN bands of the doped cell in VASP, 2 runs (96 atoms): 2,809 to 3,992 s each on 32 vCPUs (AMD EPYC, Intel Xeon).", "r²SCAN bands of the undoped cell in VASP (96 atoms): 1,049 s on 32 vCPUs (AMD EPYC).", "r²SCAN bands of the undoped cell with carriers in a uniform background in VASP (96 atoms): 1,041 s on 32 vCPUs (Intel Xeon).", "TASK bands of the doped cell in VASP (96 atoms): 6,020 s on 32 vCPUs (AMD EPYC).", "TASK bands of the undoped cell in VASP (96 atoms): 1,174 s on 32 vCPUs (AMD EPYC).", "TASK bands of the undoped cell with carriers in a uniform background in VASP (96 atoms): 1,855 s on 32 vCPUs (Intel Xeon).", "LAK bands of the doped cell in VASP (96 atoms): 3,625 s on 32 vCPUs (AMD EPYC).", "LAK bands of the undoped cell in VASP (96 atoms): 1,616 s on 32 vCPUs (AMD EPYC).", "LAK bands of the undoped cell with carriers in a uniform background in VASP (96 atoms): 1,218 s on 32 vCPUs (AMD EPYC).", "r²SCAN+rVV10 stress of the doped cell in VASP (96 atoms): 7,281 s on 32 vCPUs (AMD EPYC).", "r²SCAN+rVV10 stress of the undoped cell in VASP (96 atoms): 1,440 s on 32 vCPUs (AMD EPYC)."]}